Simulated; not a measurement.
{"formula": "Na6TiCl8", "space_group": "R-3m", "property": "band gap", "method": {"name": "HSE06, without phonons or spin–orbit coupling", "program": "dft", "known_error": "In our tests on 44 magnetic insulators of 3d metals, HSE06 missed the measured gap, mostly an edge of absorption, by 0.7 eV on average, and was usually too wide."}, "notes": ["The least direct gap is taken within one spin.", "Excitations within a partly filled d shell can absorb light far below this gap.", "Coordinates of k are in the reciprocal axes of the conventional cell.", "The remaining notes are on the crystal's structure and ground state.", "r²SCAN+U can choose the wrong magnetic order, or give one to a crystal that really has none.", "With a U, an order of the d orbitals can distort a crystal far more than it really does."], "caution": "The crystal's structure or ground state is in some doubt; see the notes after the results.", "values": {"band_gap_eV": 2.9, "gap_type": "indirect", "valence_top_at": "zone-boundary point k = (0, 0.5, 1)", "conduction_bottom_at": "Γ", "least_direct_gap_eV": 3.0, "least_direct_gap_at": "Γ", "sizes_of_the_largest_moments_within_atomic_spheres_μB": {"Ti": 1.59}}, "structure": {"cell": {"a": 7.917, "c": 19.305}, "sites": [["Na", "9d", 0.5, 0, 0.5], ["Na", "9e", 0.5, 0, 0], ["Ti", "3a", 0, 0, 0], ["Cl", "6c", 0, 0, 0.2499], ["Cl", "18h", 0.1544, 0.8456, 0.077]], "relaxed_in": "r²SCAN+U (U = 1.4 eV on Ti)", "starting_structure": "a calculated one, made by putting other elements into a structure from the Materials Project or the Crystallography Open Database and relaxing it with the learned potential PET-OMat"}, "ground_state": {"method": "r²SCAN+U", "program": "dft", "energy_above_hull_meV_per_atom": 0, "band_gap_eV": 2.28, "magnetic_order": "ferromagnetic", "kind_of_order_is_decided_in_this_method": false}, "notes_on_the_results": {"notes": ["Both edges belong to the majority spin.", "The remaining notes are on the crystal's structure and ground state.", "The crystal's structure is within 0.1 Å of space group Fm-3m.", "The crystal's relaxation began in space group Fm-3m with 15 atoms in the primitive cell, and didn't keep that symmetry.", "The magnetic order is undecided, since the lowest states are too close to rank with confidence. The spins lie 7.9 Å or more apart and hardly couple, so they would be paramagnetic at all but the lowest temperatures.", "The gap depends on the order: in r²SCAN+U and on the same k-points, another state, with opposed spins and no net moment, has a gap that is 0.07 eV wider."]}, "run_times": {"this_property": ["HSE06 single point with band energies (15 atoms, 3×3×3 k-mesh, bands at 4 k-points, spin-polarised): 38 s on 16 vCPUs (Intel Xeon)."]}}